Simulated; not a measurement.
{"formula": "Na2CoGa2O6", "space_group": "C2/m", "property": "magnetic ground state among collinear orders", "method": {"name": "r²SCAN+U (U = 2.3 eV on Co)", "program": "dft", "known_error": "On oxides and halides with a U in our tests, it told rightly whether a magnet has a net moment or is an antiferromagnet in 158 of 184, missed measured ordered moments by 0.3 μB on average, and gave an order to 10 of 11 that really have none. Its competing phases and elements may have used any of our builds. Put on one zero, their energies agreed within 0.13 meV per atom in nine of ten, but about one magnetic run in fifty ended in another state."}, "notes": ["The moments are spins alone, and a site's is that within a sphere whose radius is about 0.4 of its atom's shortest bond.", "A label such as O2 counts that element's sites, in the structure's order.", "In our tests on oxides, the gap in r²SCAN with a U missed measured ones by 0.5 eV on average, and was about as often too wide as too narrow."], "caution": "Some of these results are doubtful; see the notes after them.", "values": {"magnetic_order": "antiferromagnetic", "kind_of_order_is_decided_in_this_method": true, "net_moment_μB_per_formula_unit": 0.0, "site_moments_μB": {"Co": [1.07, -1.07], "O2": [0.03, -0.03]}, "list_of_orders": [{"order": "the ground state's order (spins opposed in all of the Co–Co pairs at 5.02 Å, none at 5.06 Å and all at 5.66 Å)", "energy_meV_per_magnetic_atom": -2.1}, {"order": "spins opposed in all of the Co–Co pairs at 5.02 Å, none at 5.06 Å and none at 5.66 Å", "energy_meV_per_magnetic_atom": -2.1}, {"order": "spins opposed in half of the Co–Co pairs at 5.02 Å, all at 5.06 Å and all at 5.66 Å", "energy_meV_per_magnetic_atom": -2.0}, {"order": "spins opposed in half of the Co–Co pairs at 5.02 Å, all at 5.06 Å and none at 5.66 Å", "energy_meV_per_magnetic_atom": -2.0}, {"order": "parallel spins", "energy_meV_per_magnetic_atom": 0}]}, "structure": {"cell": {"a": 5.058, "b": 8.682, "c": 5.663, "beta": 107.09}, "sites": [["Na", "4g", 0, 0.1666, 0], ["Co", "2c", 0, 0, 0.5], ["Ga", "4h", 0, 0.3348, 0.5], ["O", "4i", 0.2555, 0, 0.3147], ["O", "8j", 0.2195, 0.1616, 0.6871]], "relaxed_in": "r²SCAN+U (U = 2.3 eV on Co)", "starting_structure": "a calculated one from the Alexandria database"}, "ground_state": {"method": "r²SCAN+U", "program": "dft", "energy_above_hull_meV_per_atom": 31}, "notes_on_the_results": {"notes": ["By their coarse meshes of k-points, the list's energies can be several meV off.", "Spins are opposed in all of the Co–Co pairs at 5.02 Å and in none at 5.06 Å.", "This is the lowest state found from 11 collinear starts. The list's distances and energies, per Co, are from rougher runs with fewer k-points, on the structure relaxed from parallel spins. With the full k-points, and relaxed only where that promised a gain, this state lies 2.1 meV per Co below parallel spins. Relaxing this order promised next to no gain, so its structure is the one to which the parallel start relaxed. The list leaves out further states, from 0.0 up.", "The electrons with a U may settle in several states, and this is the lowest that a search found in this cell. A run that starts from free atoms' orbitals, with high parallel spins, ends instead in a metal with moments of 2.4 μB. That lies 100 meV per atom above the lowest state that a search of the orbitals finds, with both on a starting guess that a learned potential had relaxed and DFT hadn't."]}}